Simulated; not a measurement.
{"formula": "K3LiCr2O8", "space_group": "P-3m1", "property": "orbital make-up of the electronic states", "method": {"name": "r²SCAN, with Löwdin's projections of the states", "program": "our DFT code", "known_error": "In our tests on 61 crystals, our DFT code and VASP agreed within 0.05 eV on a centre and 1 point on a share nine times in ten, but another choice of orbitals often changes a share by 10 to 60% of itself, and typically moves a centre by 0.1 eV, or by 0.3 for an early metal's d and 0.7 for a metal's p."}, "notes": ["Our DFT code projects the states on free atoms' orbitals, made orthogonal by Löwdin's method, and our own script averages over energy, so counts and shares are approximate.", "A shell's centre is the mean energy of the middle 80% of its filled states, over all its element's atoms, and its marks are the means around their 10% and 90% points. Its count includes its share of the bonds, so a formally empty shell has one too.", "What a shell has below the lowest energy that is counted, as in the 2s bands of N, O and F, is left out, so its count can be short.", "Energies are from the valence-band top, and states are counted down to −12 eV, or −17 for K 3p. A shell may have gaps between its marks, so its centre is a mean and needn't be a level. Weight in a distant band can pull a mark far out, and the centre too.", "The shares of the highest filled and the lowest empty state are means over any states that are degenerate with them. Those within 0.3 eV can differ, since a flatter band nearby can outweigh that state.", "The rest of the states lies in shells that aren't named, such as most elements' outer s, or in no orbital, as between the atoms. Most metals' empty p shells aren't projected on, so their neighbours' counts and shares take in part of that weight.", "The remaining notes are on the crystal's structure and ground state.", "In a chromate or an alkali metal's vanadate, the gap in r²SCAN can be too wide, as four were by 15 to 23% in our tests."], "structure": {"cell": {"a": 5.669, "c": 7.371}, "sites": [["K", "1a", 0, 0, 0], ["K", "2d", "1/3", "2/3", 0.3365], ["Li", "1b", 0, 0, 0.5], ["Cr", "2d", "1/3", "2/3", 0.764], ["O", "2d", "1/3", "2/3", 0.9838], ["O", "6i", 0.1762, 0.8238, 0.685]], "relaxed_in": "r²SCAN", "starting_structure": "a calculated one, made by putting other elements into a structure from the Materials Project or the Crystallography Open Database and relaxing it with the learned potential PET-OMat"}, "values": {"filled_shells": {"K 3p": {"electrons_per_atom": 6.0, "centre_eV": -10.94, "lower_mark_eV": -11.0, "upper_mark_eV": -10.8}, "Cr 3d": {"electrons_per_atom": 3.9, "centre_eV": -3.39, "lower_mark_eV": -3.8, "upper_mark_eV": -3.1}, "O 2p": {"electrons_per_atom": 4.8, "centre_eV": -1.78, "lower_mark_eV": -3.6, "upper_mark_eV": -0.2}}, "shares_within_0.3_eV_of_the_valence_band_top_percent": {"O 2p": 99, "the rest": 1}, "shares_within_0.3_eV_of_the_conduction_band_bottom_percent": {"Cr 3d": 53, "O 2p": 40, "the rest": 7}, "shares_of_the_highest_filled_state_percent": {"O 2p": 99, "the rest": 1}, "shares_of_the_lowest_empty_state_percent": {"Cr 3d": 53, "O 2p": 37, "the rest": 11}}, "ground_state": {"method": "r²SCAN", "program": "our DFT code", "energy_above_hull_meV_per_atom": 7, "magnetic_order": "none"}, "notes_on_the_results": {"notes": ["The highest energy at which K 3p holds most of the states is −10.81 eV, and the next band begins 6.80 eV above that."]}, "run_times": {"this_property": ["Our DFT code, r²SCAN single point with density of states (14 atoms, 100 k-points, 968-point k-mesh for the density of states): 16 s on 16 vCPUs (Intel Xeon)."]}}